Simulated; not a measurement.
{"formula": "LaSn2Bi2", "space_group": "Cmcm", "property": "Bader charges", "method": {"name": "r²SCAN+rVV10, with Bader's analysis of the density", "program": "our DFT code", "known_error": "In our tests on over 100 crystals, our DFT code's and VASP's mean charges of an element differed by 0.01 e in the median, and by about 0.3 e at most, in perchlorates, where our DFT code's match a calculation with all the electrons."}, "notes": ["Sites are numbered by element in the order of the structure's list, and are given only where an element's atoms differ by 0.05 e or more.", "A Bader charge is not an oxidation state: in a salt it's usually smaller, and in an alloy it also counts how the atoms share the space.", "Our own script averages the atoms' charges, and gives any maximum of the density on a bond between two like atoms of a non-metal or metalloid to those atoms.", "Electrons between the atoms, as in an electride, count as an atom's unless the density has a maximum there.", "The values leave out spin–orbit coupling."], "values": {"mean_charges_e": {"La": 1.41, "Sn": -0.11, "Bi": -0.59}, "charges_of_unlike_sites_e": {"Bi1": -0.72, "Bi2": -0.46}, "mean_basin_volumes_Å3": {"La": 23.9, "Sn": 28.3, "Bi": 33.5}}, "structure": {"cell": {"a": 4.444, "b": 27.049, "c": 4.911}, "sites": [["La", "4c", 0, 0.1502, 0.25], ["Sn", "4c", 0, 0.5408, 0.25], ["Sn", "4c", 0, 0.9486, 0.25], ["Bi", "4c", 0, 0.3605, 0.25], ["Bi", "4c", 0, 0.7513, 0.25]], "relaxed_in": "r²SCAN+rVV10", "starting_structure": "a calculated one from the Alexandria database"}, "ground_state": {"method": "r²SCAN+rVV10", "program": "our DFT code", "energy_above_hull_meV_per_atom": 90, "magnetic_order": "none"}, "run_times": {"this_property": ["Our DFT code, r²SCAN+rVV10 single point with Bader charges (10 atoms, 400 k-points): 26 s on 16 vCPUs (AMD EPYC)."]}}